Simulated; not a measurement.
{"formula": "Ag2Zn3F8", "space_group": "C2/m", "property": "point defect", "of": {"defect": "interstitial Zn"}, "method": {"name": "r²SCAN supercell at one k-point, searched from several starting structures in PBEsol, relaxed in VASP, given its energies by single points in our DFT code, corrected for its size, and set against HSE06's band edges", "program": "VASP 6.6.1 for the supercells' structures, with our DFT code for their energies, our DFT code for the band edges and the permittivity, and pydefect 0.10.1 for the correction", "known_error": "This sort of defect wasn't checked systematically, but donors' levels deeper than 0.1 eV were 0.4 eV from measured ones on average, and anion vacancies' 0.6 eV; formation energies were 0.5 eV off for Schottky and Frenkel pairs, nearly all in halides, and a like calculation of neutral oxygen vacancies was 0.8 eV off. All those tests but the oxygen vacancies' had VASP's energies for the supercells, and not our DFT code's. The cells weren't relaxed again in our DFT code, which would usually change the energies only slightly."}, "notes": ["Charges from +2 to 0 were calculated, in a supercell of 78 atoms whose images lie 10.6 Å apart. There, at one mean-value k-point, away from Γ, VASP relaxed seven defect structures with PBEsol, and then, with r²SCAN, the best at each charge that the defect held. A relaxation stops, often at its first step in the second functional, once it is predicted to gain under 4 meV more in the first or 8 meV in the second, and that gain is counted. One that runs out of steps may have up to 50 meV left. The size correction (after Kumagai and Oba) uses a static permittivity of 6.9 to 8.3 by axis.", "Only its likeliest places were calculated, so a lower one may have been missed. Only the nearest neighbours are listed, so longer bonds may be left out. HSE06 often makes so wide a gap too narrow, by a few tenths of an eV or, in the widest, by over 2 eV, so levels may lie further from one edge or both than is given, and one just inside the true gap may be missed. The edges' error also passes into the formation energies of charged states, and of those with a shallow or localised carrier.", "The remaining notes are on the crystal's structure and ground state.", "r²SCAN puts Cu's and Ag's filled d levels too high, so such a compound's gap is typically 1 to 2 eV too narrow, and can close."], "caution": "Some of these results are doubtful; see the notes after them.", "values": {"host_band_gap_eV": 3.6, "stable_charges": [2, 0], "further_charges_may_be_stable": true, "transition_levels": [{"charges": "+2/0", "above_valence_band_eV": 2.78, "below_conduction_band_eV": 0.81}], "formation_energy_with_fermi_level_at_valence_band_top_eV": {"+2": -1.77, "0": 3.8}, "formation_energy_with_fermi_level_in_mid_gap_eV": 1.83, "growth_for_these_energies": {"favours_the_defect": "most", "chemical_potentials_from_elements_at_0_K_eV": {"Zn": -3.38}, "in_equilibrium_with": ["the phases into which the crystal would decompose, in its place", "solid ZnF₂ from the Materials Project", "solid AgZnF₃ (structure by analogy)", "solid Ag₂F from the Materials Project"]}, "opposite_growth": {"chemical_potentials_from_elements_at_0_K_eV": {"Zn": -4.54}, "in_equilibrium_with": ["the phases into which the crystal would decompose, in its place", "solid ZnF₂ from the Materials Project", "solid AgZnF₃ (structure by analogy)", "solid AgF₂ from the Materials Project"], "adds_to_formation_energy_eV": 1.15}}, "structure": {"cell": {"a": 10.942, "b": 6.244, "c": 5.277, "beta": 92.03}, "sites": [["Ag", "4i", 0.2786, 0, 0.9839], ["Zn", "2a", 0, 0, 0], ["Zn", "4h", 0, 0.2585, 0.5], ["F", "4i", 0.0974, 0, 0.6749], ["F", "4i", 0.3969, 0, 0.3633], ["F", "8j", 0.0988, 0.223, 0.1886]], "relaxed_in": "r²SCAN", "starting_structure": "a calculated one from the Alexandria database"}, "ground_state": {"method": "r²SCAN", "program": "our DFT code", "energy_above_hull_meV_per_atom": 57, "magnetic_order": "none"}, "notes_on_the_results": {"notes": ["Aligned by the mean electrostatic potential, HSE06's valence-band top lies 1.08 eV below r²SCAN's, and its conduction-band bottom 0.55 eV above r²SCAN's, whose gap is 1.97 eV with the supercell's settings. Unless it is said below, a deep level stays put while those edges move, so its depth changes by that edge's shift.", "The formation energies and levels are from single points in our DFT code with r²SCAN, at the same k-point, on the structures that VASP relaxed: the perfect cell's and the defect's at charges of +2 and 0. The elements' energies are our DFT code's too, as the chemical potentials are. The structures, the spins and the orbitals that decide which states count are VASP's. So are r²SCAN's own gap and band edges above.", "The level (+2/0) is where those two charges cross, but the charge +1 may be stable between them, since no state was found that holds its electron, but with a calculated band mass of 0.5 free-electron masses that would be bound too tightly for a hydrogen-like model. The charge of 0 may not be stable at all, since the state at a charge of +1 may lie lower.", "At a charge of +2, it has 6 F at 1.99 to 2.25 Å. At a charge of 0, it has 3 F at 2.06 to 2.30 Å and 1 Ag at 2.51 Å, and one F atom has moved 1.0 Å away from it.", "These energies put the crystal 57 meV per atom above its competing phases of other formulas, so it is taken as level with them, which narrows the chemical potentials' range or fixes them. From its element at 0 K, whatever else that would form, it costs 3.38 eV less.", "No run was made at a negative charge, since the search stops where PBEsol shows no level of the defect's own for more electrons, so such a state isn't ruled out.", "These further numbers aren't settled. With a calculated band mass of 0.5 free-electron masses, a hydrogen-like model would bind the electron at a charge of +1 by roughly 0.48 eV, though it doesn't hold for so tight an orbit.", "F₂ is taken as no richer than at 1000 K and 1 bar, and all else is at 0 K. With the Fermi level less than 0.89 eV above the valence-band top its energy is below zero, so it would form until it had pushed the Fermi level back. No growth is in equilibrium with so unstable a crystal. Its own atoms' chemical potentials are on average 0.06 eV higher than those that are used, and one element's may be many times that, which would shift the formation energies, but not the levels."]}, "run_times": {"this_property": ["Our DFT code, r²SCAN single point (13 atoms, 50 k-points): 7 s on 4 vCPUs (Intel Xeon).", "Our DFT code, HSE06 single point (13 atoms, 50 k-points): 31 s on 16 vCPUs (AMD EPYC).", "Our DFT code, r²SCAN single point with band energies (13 atoms, 135 k-points, bands at 4 k-points): 11 s on 4 vCPUs (Intel Xeon).", "Our DFT code, r²SCAN DFPT Γ-point phonons, permittivity and Born charges with their ground state (13 atoms, 90 k-points, further k-points of its own for the field's response): 63 s on 16 vCPUs (Intel Xeon).", "pydefect, finite-size charge corrections, 6 runs: 2 to 3 s each on 4 vCPUs, summing to 13 s.", "Our DFT code, r²SCAN single point, 3 runs (1 k-point): from 11 s (78 atoms) to 33 s (79 atoms) on 4 vCPUs (Intel Xeon), summing to 68 s.", "Its runs, timed or not, include those on the perfect crystal, and any on an element, but not those behind its hull of competing phases."]}}